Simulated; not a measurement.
{"formula": "Mg3Ni2Ga2", "space_group": "Pbcm", "property": "plasma frequency and Fermi velocity", "method": {"name": "r²SCAN", "program": "The DFT code and BoltzTraP2 26.3.1", "known_error": "In our tests on 28 metals, its plasma frequencies missed the measured ones by 13% in the median and were mostly too high, most of all in the magnets Fe and FeSn, at 1.7 and 2.6 times the measured."}, "notes": ["BoltzTraP2 interpolated the bands from 10450 irreducible k-points. The sums over the Fermi surface are at 300 K, without spin–orbit coupling. The plasma frequency is Drude's, unscreened. All electrons are taken to have one mean free path λ, which isn't calculated. Correlations that make electrons heavier are left out."], "values": {"plasma_frequency_eV": 3.25, "rms_fermi_velocity_1e5_m_per_s": 4.33, "resistivity_times_mean_free_path_1e-16_ohm_m2": 22.0, "lowest_plasma_frequency_eV": 2.56, "highest_plasma_frequency_eV": 3.83, "resistivity_times_mean_free_path_along_best_axis_1e-16_ohm_m2": 17.0, "resistivity_times_mean_free_path_along_worst_axis_1e-16_ohm_m2": 32.0}, "structure": {"cell": {"a": 5.207, "b": 7.006, "c": 12.479}, "sites": [["Mg", "4d", 0.1215, 0.2431, 0.25], ["Mg", "8e", 0.3585, 0.6038, 0.5975], ["Ni", "8e", 0.1373, 0.5387, 0.0908], ["Ga", "4c", 0.1455, 0.25, 0], ["Ga", "4d", 0.367, 0.5935, 0.25]], "relaxed_in": "r²SCAN", "starting_structure": "a calculated one from the Alexandria database"}, "ground_state": {"method": "r²SCAN", "program": "dft", "energy_above_hull_meV_per_atom": 32, "magnetic_order": "none"}, "notes_on_the_results": {"notes": ["The plasma frequency is 3.83 eV along b, 3.24 along a and 2.56 along c, with a root mean square of 3.25. On their own k-mesh, these sums have 0.35 states per eV and atom at the Fermi level.", "The resistivity times λ is 17.0 × 10⁻¹⁶ Ω m² along b, 21.5 along a and 32.0 along c, with a harmonic mean of 22.0."]}, "run_times": {"this_property": ["r²SCAN single point with band energies, 34 runs (28 atoms, 96 k-points): from 16 s (bands at 40 k-points) to 4.1 min (bands at 696 k-points) on 16 vCPUs, summing to 74 min.", "BoltzTraP2, band interpolation and Boltzmann transport, 5 runs (28 atoms): from 2 s (10 bands, 40 irreducible k-points) to 10 s (12 bands, 1,430 irreducible k-points) on 4 vCPUs (AMD EPYC), summing to 22 s.", "BoltzTraP2, band interpolation and Boltzmann transport, 2 runs (28 atoms, 12 bands): 60 s (3,848 irreducible k-points) and 6.1 min (10,450 irreducible k-points) on 32 vCPUs (AMD EPYC).", "Together these used 24 vCPU-hours."]}}